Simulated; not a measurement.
{"formula": "Mg3Fe3(PO4)4", "space_group": "P1", "property": "Bader charges", "method": {"name": "r²SCAN+U (U = 2.5 eV on Fe), with Bader's analysis of the density", "program": "our DFT code", "known_error": "In our tests on over 100 crystals, our DFT code's and VASP's mean charges of an element differed by 0.01 e in the median, and by about 0.3 e at most, in perchlorates, where our DFT code's match a calculation with all the electrons."}, "notes": ["Sites are numbered by element in the order of the structure's list, and are given only where an element's atoms differ by 0.05 e or more.", "A Bader charge is not an oxidation state: in a salt it's usually smaller, and in an alloy it also counts how the atoms share the space.", "Our own script averages the atoms' charges, and gives any maximum of the density on a bond between two like atoms of a non-metal or metalloid to those atoms.", "The remaining notes are on the crystal's structure and ground state.", "In our tests on oxides, the gap in r²SCAN with a U missed measured ones by 0.5 eV on average, and was about as often too wide as too narrow.", "r²SCAN+U can choose the wrong magnetic order, or give one to a crystal that really has none."], "caution": "The crystal's structure or ground state is in some doubt; see the notes after the results.", "values": {"mean_charges_e": {"Mg": 1.78, "Fe": 1.5, "P": 3.89, "O": -1.59}, "charges_of_unlike_sites_e": {"O1": -1.57, "O2": -1.59, "O3": -1.6, "O4": -1.58, "O5": -1.58, "O6": -1.64, "O7": -1.63, "O8": -1.54, "O9": -1.54, "O10": -1.57, "O11": -1.6, "O12": -1.58, "O13": -1.64, "O14": -1.6, "O15": -1.57, "O16": -1.59}, "mean_basin_volumes_Å3": {"Mg": 4.9, "Fe": 11.5, "P": 2.8, "O": 16.1}}, "structure": {"cell": {"a": 5.141, "b": 7.62, "c": 8.31, "alpha": 90.2, "beta": 90.29, "gamma": 94.63}, "sites": [["Mg", "1a", 0, 0, 0], ["Mg", "1a", 0.0946, 0.1108, 0.6477], ["Mg", "1a", 0.503, 0.4981, 0.5016], ["Fe", "1a", 0.4134, 0.377, 0.1477], ["Fe", "1a", 0.5943, 0.6167, 0.8557], ["Fe", "1a", 0.9155, 0.8812, 0.3553], ["P", "1a", 0.0415, 0.6985, 0.6935], ["P", "1a", 0.4651, 0.7986, 0.1927], ["P", "1a", 0.5381, 0.1983, 0.8059], ["P", "1a", 0.9672, 0.2989, 0.3121], ["O", "1a", 0.0483, 0.2378, 0.1423], ["O", "1a", 0.0621, 0.8596, 0.5821], ["O", "1a", 0.1823, 0.4389, 0.3639], ["O", "1a", 0.2008, 0.8801, 0.1949], ["O", "1a", 0.3067, 0.6189, 0.6949], ["O", "1a", 0.3148, 0.0645, 0.8587], ["O", "1a", 0.4469, 0.2593, 0.6385], ["O", "1a", 0.4419, 0.6381, 0.0792], ["O", "1a", 0.5633, 0.3557, 0.9238], ["O", "1a", 0.5517, 0.7422, 0.363], ["O", "1a", 0.6812, 0.9345, 0.1361], ["O", "1a", 0.7001, 0.3762, 0.3096], ["O", "1a", 0.8011, 0.1165, 0.8016], ["O", "1a", 0.8254, 0.5621, 0.6365], ["O", "1a", 0.958, 0.7555, 0.8642], ["O", "1a", 0.9537, 0.1434, 0.4302]], "relaxed_in": "r²SCAN+U (U = 2.5 eV on Fe)", "starting_structure": "a calculated one from the Materials Project"}, "ground_state": {"method": "r²SCAN+U", "program": "our DFT code", "energy_above_hull_meV_per_atom": 7, "magnetic_order": "ferrimagnetic", "kind_of_order_is_decided_in_this_method": false}, "notes_on_the_results": {"notes": ["The remaining notes are on the crystal's structure and ground state.", "The magnetic order is undecided, since the lowest states are too close to rank with confidence."]}, "run_times": {"this_property": ["Our DFT code, r²SCAN+U single point with Bader charges (26 atoms, 144 k-points, spin-polarised): 2.6 min on 16 vCPUs (AMD EPYC)."]}}